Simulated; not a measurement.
{"formula": "LaCuAlSi2", "space_group": "I-4m2", "property": "relaxed structure and formation energy", "method": {"name": "r²SCAN", "program": "dft", "known_error": "On alloys and other crystals with few anions or none in our tests, it missed measured formation enthalpies by 0.05 eV per atom and volumes by 1.5% on average. Its competing phases and elements may have used any of our builds. Put on one zero, their energies agreed within 0.13 meV per atom in nine of ten, but about one magnetic run in fifty ended in another state."}, "notes": ["A learned potential took the relaxation's first steps, and DFT finished it. No distortion of lower symmetry was looked for, except any that an order of spins or orbitals brings, so the crystal may be unstable against one.", "The hull is built from a list of measured and predicted phases of these elements, in the same method. Most of those were relaxed by a learned potential and then loosely by DFT, which in a few left the potential's cell as it was.", "In our tests the cohesive energies of 22 transition metals missed by 0.4 eV per atom on average, and a compound carries its elements' errors in proportion.", "The states at the Fermi level are averaged over about 0.1 eV.", "The formation energy is relative to double hcp La, fcc Cu, fcc Al and diamond Si.", "Our list of phases has no other structure of this formula, so none was compared."], "structure": {"cell": {"a": 4.124, "c": 10.668}, "sites": [["La", "2a", 0, 0, 0], ["Cu", "2c", 0, 0.5, 0.25], ["Al", "2d", 0, 0.5, 0.75], ["Si", "4e", 0, 0, 0.3837]], "relaxed_in": "r²SCAN", "before_relaxation": {"source": "a calculated one from the Alexandria database", "space_group": "I-4m2", "cell": {"a": 4.13, "c": 10.69}, "sites": [["La", "2a", 0, 0, 0], ["Cu", "2c", 0, 0.5, 0.25], ["Al", "2d", 0, 0.5, 0.75], ["Si", "4e", 0, 0, 0.3848]]}}, "values": {"formation_energy_eV_per_atom": -0.506, "energy_above_hull_meV_per_atom": 60, "cohesive_energy_eV_per_atom": 4.66, "band_gap_eV": 0.0, "states_at_fermi_level_per_eV_per_atom": 0.4, "unenhanced_sommerfeld_coefficient_mJ_per_K2_per_mol_of_atoms": 0.94, "density_g_per_cm3": 5.23, "volume_Å3_per_atom": 18.15, "magnetic_order": "none", "dimensions_of_bonding": 3, "is_polar": false, "nearest_neighbours_Å": {"Si–Si": 2.48, "Al–Si": 2.51, "Cu–Si": 2.51, "La–Si": 3.17}, "neighbours": {"La": "8 Si at 3.17 Å, 4 Cu at 3.37 Å and 4 Al at 3.37 Å", "Cu": "4 Si at 2.51 Å, 4 Al at 2.92 Å and 4 La at 3.37 Å", "Al": "4 Si at 2.51 Å, 4 Cu at 2.92 Å and 4 La at 3.37 Å", "Si": "1 Si at 2.48 Å, 2 Cu at 2.51 Å, 2 Al at 2.51 Å and 4 La at 3.17 Å"}, "lowest_mixture_of_other_formulas": [{"formula": "La2CuSi3", "space_group": "Fmmm", "share_of_atoms": 0.4, "formation_energy_eV_per_atom": -0.811, "structure_is_from": "Alexandria"}, {"formula": "LaCu2Al4Si", "space_group": "P4/nmm", "share_of_atoms": 0.4, "formation_energy_eV_per_atom": -0.475, "structure_is_by_analogy": true}, {"formula": "Si", "share_of_atoms": 0.117}, {"formula": "LaCu2Si2", "space_group": "I4/mmm", "share_of_atoms": 0.083, "formation_energy_eV_per_atom": -0.615, "structure_is_from": "the Materials Project"}], "energy_above_that_mixture_meV_per_atom": 60}, "notes_on_the_results": {"notes": ["No lower state came from starting with parallel or opposed spins."]}, "run_times": {"relaxation_and_ground_state": ["The learned potential PET-MAD, first guess at the structure, which DFT may not use (5 atoms): 11 s on 4 vCPUs (AMD EPYC).", "r²SCAN single point, 10 runs: from 6 s (5 atoms, 400 k-points, light settings) to 24 s (10 atoms, 196 k-points, spin-polarised, light settings) on 4 vCPUs, summing to 1.9 min.", "r²SCAN single point (10 atoms, 288 k-points, spin-polarised, light settings): 14 s on 16 vCPUs (AMD EPYC).", "r²SCAN relaxation (5 atoms, 512 k-points, 6 steps): 14 s on 4 vCPUs (AMD EPYC).", "r²SCAN single point with band energies (5 atoms, 512 k-points, bands at 210 k-points): 15 s on 4 vCPUs (AMD EPYC).", "Together these used 14 vCPU-minutes."]}}